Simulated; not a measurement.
{"formula": "Pt2B", "space_group": "P6_3/mmc", "property": "phonon-limited electrical resistivity", "method": {"name": "An attempt at harmonic phonons and their coupling to the electrons by linear response in r²SCAN, without spin–orbit coupling", "program": "dft", "known_error": "In our tests, several metals that have been made had an imaginary phonon in PBEsol, and of the 48 that didn't, three had one in r²SCAN."}, "notes": ["The remaining notes are on the crystal's structure and ground state.", "A real form can lie above another if it is made at high pressure or temperature. DFT can also misrank two forms, as r²SCAN puts rutile above anatase, and hcp Co above bcc."], "caution": "The crystal's structure or ground state is in some doubt; see the notes after the results.", "values": {"resistivity_300K_microohm_cm": null}, "structure": {"cell": {"a": 2.928, "c": 10.333}, "sites": [["Pt", "4f", "1/3", "2/3", 0.6162], ["B", "2c", "1/3", "2/3", 0.25]], "relaxed_in": "r²SCAN", "starting_structure": "a calculated one from the Materials Project"}, "ground_state": {"method": "r²SCAN", "program": "dft", "energy_above_hull_meV_per_atom": 91, "magnetic_order": "none"}, "notes_on_the_results": {"notes": ["No value is given. In r²SCAN it has an imaginary harmonic phonon, of 1.6i meV at Γ, which is small enough to be an error of the meshes or the functional. Over the two modes of that frequency, Pt has 69% of the atoms' mean square displacement and B 31%. That displacement is 100% in the plane of a and b. Pt moves almost rigidly with its nearest neighbours (B). There were 2 runs, in which the phonons' mesh, the k-points and the Fermi surface's mesh stood for supercells of the following widths. At 12, 35 and 82 Å, a calculated phonon was imaginary, at 1.7i meV. At 12, 47 and 82 Å, a calculated phonon was imaginary, at 1.6i meV. Spin–orbit coupling is left out, which may matter with Pt.", "The remaining notes are on the crystal's structure and ground state.", "The crystal lies 91 meV per atom above another structure of this formula, one built by analogy with a form of Pd₂B, in space group Pnnm."]}, "run_times": {"this_property": ["r²SCAN single point, 2 runs (6 atoms): 5 s (192 k-points) and 11 s (1,445 k-points) on 4 vCPUs (AMD EPYC).", "r²SCAN relaxation (6 atoms, 676 k-points, 5 steps): 12 s on 4 vCPUs (AMD EPYC).", "r²SCAN DFPT electron–phonon coupling with its ground state, Boltzmann resistivity and Eliashberg equations, stopped early after an imaginary phonon, 2 runs (6 atoms, 32-point q-mesh): 16 min (864 k-points) and 26 min (2,048 k-points) on 60 vCPUs (Intel Xeon).", "Together these used 42 vCPU-hours."]}}